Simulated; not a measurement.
{"formula": "RbMnCl3", "space_group": "Pm-3m", "property": "dielectric response", "method": {"name": "r²SCAN+U (U = 1.7 eV on Mn) finite displacements for the vibrations and the Born charges, by forces and Berry phases, and HSE06 perturbation theory for the electronic permittivity, at 0 K, in its magnetic order", "program": "dft", "known_error": "In our tests of this method on magnetic insulators in which HSE06 gave a value, most of them with a U, the electronic permittivity was typically 5% from the measured one (12 crystals, whose mean errors reached 10%), and the static one typically 7% (15, many measured at room temperature, whose mean errors reached 21%)."}, "notes": ["Perturbation theory here doesn't take r²SCAN with spin, so the electronic permittivity is HSE06's, on the same structure.", "The indices and the reflectance, at normal incidence, hold well below the gap and above the vibrations, and the polarisability is by Clausius and Mossotti's relation.", "Tensors have x along a and y in the plane of a and b, and a Born tensor is that of the atom at its site's listed position, with a row for each direction of the field.", "The listed frequencies are harmonic, at Γ and transverse, with each degenerate set given once. Stability away from Γ wasn't calculated.", "The remaining notes are on the crystal's structure and ground state.", "In our tests on five chlorides and bromides, the gap in r²SCAN with a U was up to 1.5 eV too narrow.", "r²SCAN+U can choose the wrong magnetic order, or give one to a crystal that really has none."], "values": {"static_permittivity": 10.6, "electronic_permittivity": 2.98, "ionic_permittivity": 7.62, "refractive_index": 1.73, "principal_refractive_indices": [1.727, 1.727, 1.727], "birefringence": 0.0, "reflectance_below_the_gap": 0.071, "electronic_polarisability_Å3_per_formula_unit": 12.4, "static_permittivity_tensor": [[10.6, 0, 0], [0, 10.6, 0], [0, 0, 10.6]], "electronic_permittivity_tensor": [[2.98, 0, 0], [0, 2.98, 0], [0, 0, 2.98]], "born_charges_e": [{"site": "Rb", "mean": 1.26}, {"site": "Mn", "mean": 2.6}, {"site": "Cl", "mean": -1.29, "tensor": [[-2.15, 0, 0], [0, -0.85, 0], [0, 0, -0.85]]}], "infrared_active_frequencies_cm-1": [62, 109, 237], "permittivity_that_each_adds": [2.17, 4.44, 1.02], "other_optical_frequencies_cm-1": [93], "highest_polar_longitudinal_frequency_cm-1": 288}, "measured": ["Measured on RbMnCl3 (hexagonal, P63/mmc): refractive index 1.696 (at 546.1 nm, in the basal plane).", "Measured on RbMnCl3 (hexagonal, P63/mmc): refractive index 1.6898 (at 605 nm, in the basal plane).", "Measured on RbMnCl3 (hexagonal, P63/mmc): refractive index 1.6923 (at 579.1 nm, in the basal plane)."], "structure": {"cell": {"a": 5.071}, "sites": [["Rb", "1a", 0, 0, 0], ["Mn", "1b", 0.5, 0.5, 0.5], ["Cl", "3c", 0, 0.5, 0.5]], "relaxed_in": "r²SCAN+U (U = 1.7 eV on Mn)", "starting_structure": "a calculated one from the Materials Cloud three-dimensional crystals database, as copied in the data set Massive Atomic Diversity"}, "ground_state": {"method": "r²SCAN+U", "program": "dft", "energy_above_hull_meV_per_atom": 0, "magnetic_order": "antiferromagnetic"}, "notes_on_the_results": {"notes": ["Of the 7.62 that the ions add to the mean permittivity, 4.44 comes from the vibration at 109 cm⁻¹ (kinetic energy 51% Cl and 49% Mn), 2.17 from that at 62 cm⁻¹ (65% Rb, 20% Cl and 15% Mn) and 1.02 from that at 237 cm⁻¹ (86% Cl and 14% Mn). The polar vibrations' mean frequency, weighted by what each adds and taken over inverse squares, is 89 cm⁻¹.", "The lowest optical vibration's kinetic energy is 65% Rb, 20% Cl and 15% Mn, and the highest one's 86% Cl and 14% Mn.", "The structure's symmetry forbids piezoelectricity.", "For comparison, the crystal was relaxed again and calculated wholly in PBEsol, with a U of 3.9 eV on Mn. Its volume there is 2.7% smaller. Its gap on the k-mesh is then 4.05 eV. That gives a mean electronic permittivity of 3.28 and a static one of 12.2, with the lowest vibration at 56 cm⁻¹. That relaxation, and any run in PBEsol with phonons or Berry phases, count in this record's times, but not in its values."]}, "run_times": {"this_property": ["r²SCAN+U finite-difference Γ-point phonons with their ground state (10 atoms, 4×4×4 k-mesh, spin-polarised): 28 s on 16 vCPUs (AMD EPYC).", "r²SCAN+U single point with Berry-phase polarisation, 5 runs (10 atoms, 4×4×4 k-mesh, spin-polarised): 9 to 21 s each on 4 vCPUs (AMD EPYC), summing to 78 s.", "HSE06 single point (10 atoms, 2×2×2 k-mesh, spin-polarised): 8 s on 16 vCPUs (AMD EPYC).", "HSE06 DFPT permittivity and Born charges with their ground state (10 atoms, 2×2×2 k-mesh, further k-points of its own for the field's response, spin-polarised): 59 s on 16 vCPUs (AMD EPYC).", "PBEsol+U single point, 2 runs (10 atoms, spin-polarised): 7 s (4×4×4 k-mesh) and 9 s (6×6×6 k-mesh) on 4 vCPUs (AMD EPYC).", "PBEsol+U relaxation (10 atoms, 4×4×4 k-mesh, spin-polarised, 4 steps): 10 s on 4 vCPUs (AMD EPYC).", "PBEsol+U single point with band energies, 2 runs (10 atoms, 6×6×6 k-mesh, spin-polarised): 10 s (bands at 5 k-points) and 13 s (bands at 20 k-points) on 4 vCPUs (AMD EPYC).", "PBEsol+U DFPT Γ-point phonons, permittivity and Born charges with their ground state (10 atoms, 4×4×4 k-mesh, further k-points of its own for the field's response, spin-polarised): 36 s on 16 vCPUs (AMD EPYC).", "Together these used 43 vCPU-minutes."]}}